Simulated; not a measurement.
{"material": "amorphous Si₅₃Mg₃₉B₈ oxynitride with 15% N", "nominal_atomic_percent": {"B": 3.25, "Mg": 15.85, "N": 8.9, "O": 50.45, "Si": 21.54}, "how_its_cells_were_made": "The learned potential PET-MAD-S 1.6 cooled 6 melts of about 100 atoms (starting temperature 3800 to 4400 K) at 100 to 120 K/ps, with its pressure corrected to DFT's, to 45% of their starting temperature, and then to 300 K in a few ps. VASP, in r²SCAN+rVV10 without spin, then relaxed each glass's atoms and volume at 0 K. Springs kept the hot anions from pairing. So fast a quench leaves more disorder than a real glass has, and the composition may really crystallise or unmix.", "cell": "Number 3 of 6. One cell's values scatter about the glass's.", "atoms_in_the_cell": {"B": 3, "Mg": 16, "N": 9, "O": 51, "Si": 22}, "structure": {"method": "A learned potential's quench, last relaxed in r²SCAN+rVV10 by our DFT code.", "cubic_cell_side_angstrom": 10.642, "positions_angstrom": {"B": [[10.11, 2.76, 0.03], [3.61, 5.24, 0.43], [9.93, 6.18, 6.24]], "Mg": [[1.39, 1.33, 3.54], [8.95, 3.68, 2.51], [2.5, 6.87, 5.22], [1.28, 0.01, 6.13], [8.19, 4.79, 7.8], [10.08, 8.44, 7.89], [4.19, 4.05, 4.44], [7.33, 5.11, 4.94], [8.03, 1.15, 1.18], [6.3, 9.59, 5.46], [4.53, 6.88, 7.77], [1.18, 5.91, 8.49], [4.61, 0.3, 2.79], [6.69, 8.82, 2.25], [0.78, 0.21, 9.2], [9.06, 1.27, 8.49]], "N": [[4.82, 0.5, 9.33], [8.79, 3.01, 0.56], [5.65, 5.5, 3.68], [7.53, 0.47, 9.84], [0.57, 3.68, 0.27], [2.15, 8.26, 1.41], [2.12, 2.9, 2.37], [1.18, 3.91, 8.15], [7.79, 5.29, 9.75]], "O": [[6.66, 0.39, 2.69], [4.61, 2.56, 3.26], [3.74, 8.77, 8.24], [6.78, 6.82, 1.27], [2.4, 4.88, 4.66], [2.43, 1.39, 5.15], [9.18, 9.03, 3.42], [1.21, 9.37, 7.98], [4.79, 9.0, 1.72], [6.6, 4.24, 6.62], [2.34, 10.6, 10.6], [6.62, 1.68, 7.56], [3.98, 6.49, 0.85], [8.68, 5.74, 6.08], [4.59, 6.81, 5.79], [0.06, 0.21, 4.55], [7.65, 8.11, 9.74], [9.57, 9.01, 6.13], [0.11, 4.23, 3.19], [6.23, 8.18, 4.1], [2.8, 4.96, 9.96], [6.37, 2.86, 9.86], [4.09, 4.18, 1.12], [0.34, 1.29, 7.42], [2.6, 0.04, 2.63], [0.26, 10.14, 1.55], [4.92, 0.21, 4.79], [8.15, 5.3, 3.14], [3.65, 0.36, 7.06], [0.8, 7.04, 9.96], [10.21, 7.55, 1.55], [8.69, 1.82, 3.02], [0.28, 3.37, 5.64], [7.97, 0.01, 4.94], [4.23, 1.51, 1.05], [10.35, 1.6, 10.0], [2.29, 8.82, 5.77], [0.28, 6.05, 5.23], [1.51, 5.73, 1.68], [2.48, 6.84, 7.39], [10.3, 6.59, 7.48], [4.64, 2.61, 6.0], [8.43, 9.55, 1.07], [3.71, 7.35, 3.43], [6.65, 4.19, 1.39], [9.61, 9.78, 9.19], [5.53, 6.68, 9.33], [6.98, 2.36, 4.91], [2.73, 2.27, 9.66], [9.21, 3.1, 7.68], [6.01, 9.59, 7.33]], "Si": [[6.89, 6.67, 10.13], [3.55, 1.06, 10.3], [3.73, 2.84, 1.96], [4.66, 10.1, 7.98], [8.22, 9.59, 10.0], [3.91, 1.13, 5.64], [1.0, 7.08, 0.87], [2.38, 8.47, 7.34], [6.25, 2.71, 6.35], [7.49, 1.19, 3.88], [1.89, 9.92, 1.44], [9.46, 9.87, 4.82], [5.12, 6.99, 4.27], [9.76, 9.02, 1.93], [1.14, 4.14, 1.83], [0.81, 4.57, 4.69], [3.73, 7.78, 1.81], [1.81, 3.62, 9.66], [0.15, 2.94, 7.25], [7.46, 3.89, 10.62], [6.3, 1.39, 9.19], [6.74, 5.5, 2.34]]}}, "density": {"method": "The volume that VASP's r²SCAN+rVV10 gave after the learned potential's quench.", "known_error": "It was 4% from the measured density (root mean square) in 45 oxide glasses and dense films.", "g_per_cm3": 2.73}, "thermal_conductivity": {"method": "Calculated by the harmonic theory of Allen and Feldman, in r²SCAN+rVV10 without spin, by our plane-wave PAW DFT code. That relaxed the cell's atoms again at its volume, to 0.003 eV/Å, and found its force constants by perturbation theory, at 500 eV and Γ. They were interpolated to 4×4×4 wavevectors, with the long-ranged forces of the Born charges. A mode's diffusivity sums its couplings to the others by the heat flux, and we gave that sum's delta function a Gaussian's standard deviation of 1.5 meV, which is four spacings of the lower half of the modes. The modes have Bose–Einstein statistics, and the structure is frozen at every temperature. Anharmonicity, the long free paths of sound waves, any electrons' heat and a film's interfaces are left out.", "known_error": "It usually reads low, and it failed its check on films. For about 55 bulk oxide glasses at room temperature, it gave a median 0.8 of the measured value, and 0.65 to 1.1 for eight in ten. About a quarter of those were measured as diffusivities, which we multiplied by our own heat capacities. For 19 oxide and nitride films the median was 0.8 too, but that range was 0.5 to 1.6, and it predicted the changes between one laboratory's films no better than assuming none. In–Zn and In–Ga–Zn oxides read 0.45 to 0.75, and no oxide of Hf or Zr could be checked. Other temperatures are nearly unchecked, and the cold values can be much lower still, as Si₃N₄'s was at 100 K.", "at_300_k_w_per_m_k": 1.04, "along_x_y_and_z_at_300_k_w_per_m_k": [0.961, 1.03, 1.12], "by_temperature_w_per_m_k": {"100 K": 0.484, "150 K": 0.699, "200 K": 0.851, "250 K": 0.959, "300 K": 1.04, "400 K": 1.14, "500 K": 1.2, "600 K": 1.24}}, "dielectric_response": {"method": "Perturbation theory in r²SCAN+rVV10 by our DFT code, on a shifted 2×2×2 mesh, with the ions' part from the harmonic modes at Γ. One soft mode can dominate that part in a cell.", "known_error": "These weren't themselves checked against measurements. In 356 oxide cells both constants were a median 2% above those of a method in VASP, whose static constant erred by about 25% against measured oxides. That one was 1.6 to 1.8 times too high for five of nine films with much La or Zr, and only 0.4 to 0.6 of the four highest measured constants, those of Nb₂O₅, SrTa₂O₆, LaLuO₃ and a bismuth borate.", "electronic_dielectric_constant": 2.7, "static_dielectric_constant": 6.96, "mean_born_charges_e": {"B": 2.18, "Mg": 2.04, "N": -2.06, "O": -1.75, "Si": 3.11}}, "run_times": ["r²SCAN+rVV10 relaxation, perturbation theory with a field and Allen–Feldman sums in our DFT code (101 atoms): 395 s on 16 vCPUs (AMD EPYC)."]}